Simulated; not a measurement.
{"formula": "Sr2CaSe3", "space_group": "Immm", "property": "refractive index and optical absorption", "method": {"name": "r²SCAN+rVV10 by independent particles, moved to HSE06's gap, without excitons, local fields, phonons or spin–orbit coupling", "program": "dft", "known_error": "In our tests on 54 crystals with direct gaps over 1.2 eV, it missed the refractive index measured below the gap by 3% on average, while Abbe numbers were about a quarter too high, and absorption near the edge was often only half the measured."}, "notes": ["The onsets share the error of HSE06's gap. In our tests on 150 semiconductors to which it gave 1 to 4 eV, HSE06 missed the measured gap by 0.3 eV on average, and was up to about 1 eV too narrow in ionic ones.", "Coordinates of k are in the reciprocal axes of the conventional cell.", "The remaining notes are on the crystal's structure and ground state.", "The gap in r²SCAN+rVV10 is typically 20 to 30% too narrow, by our tests."], "caution": "Some of these results are doubtful; see the notes after them.", "values": {"refractive_index_at_long_wavelengths": 2.2, "electronic_permittivity": 4.82, "refractive_index_at_589_nm": 2.3, "birefringence_at_long_wavelengths": 0.002, "birefringence_at_589_nm": 0.002, "abbe_number": 15, "onset_of_direct_absorption_at_1_per_μm_eV": 3.71, "onset_above_band_gap_eV": 0.69, "onset_of_direct_absorption_at_10_per_μm_eV": 3.86, "direct_absorption_at_589_nm_per_μm": 0, "efficiency_of_an_ideal_solar_cell_0.5_μm_thick_by_direct_absorption_percent": 0.4}, "structure": {"cell": {"a": 4.332, "b": 6.15, "c": 13.011}, "sites": [["Sr", "4i", 0, 0, 0.3326], ["Ca", "2a", 0, 0, 0], ["Se", "2d", 0.5, 0, 0.5], ["Se", "4j", 0.5, 0, 0.1593]], "relaxed_in": "r²SCAN+rVV10", "starting_structure": "a calculated one from the Alexandria database"}, "ground_state": {"method": "r²SCAN+rVV10", "program": "dft", "energy_above_hull_meV_per_atom": 14, "magnetic_order": "none"}, "notes_on_the_results": {"notes": ["Every transition is moved up by 0.51 eV, which makes the least direct gap 3.58 eV, as in HSE06. The band gap in HSE06 is 3.02 eV, and without phonons nothing is absorbed between the two.", "The transition across r²SCAN+rVV10's least direct gap, at a point near k = (0, 0, 0.83), is forbidden or nearly so: its Kane energy 2|p|²/m is under 0.01 eV. The first transition at that point whose mean Kane energy is 1 eV or more lies 0.30 eV higher.", "The polarisations' onsets lie close together: their spread, from where one reaches 1 per μm to where all do, is 0.02 eV.", "Up to 11 eV, the mean ε₂, smoothed by 0.1 eV, has peaks of 7.4 at 6.6 eV and 7.1 at 7.5 eV.", "Sunlight (AM1.5G) offers 1.8 mA/cm² above the band gap of 3.02 eV, of which a film 500 nm thick on a mirror, with no reflection at its front, absorbs 0.2 by direct transitions. With only the radiative loss of a perfect absorber with that gap, a film's efficiency would be 0.4%. With so indirect a gap a real film also absorbs with a phonon's help, as silicon does, and could be far more efficient.", "Spin–orbit coupling, which is left out, narrows the least direct gap by 0.07 eV, and may move the onsets by as much."]}, "run_times": {"this_property": ["HSE06 single point with band energies (6 atoms, 48 k-points, bands at 4 k-points): 12 s on 16 vCPUs (AMD EPYC).", "r²SCAN+rVV10 single point with independent-particle optics, 2 runs (6 atoms, 120 k-points): 18 s (1 k-point for the optics, 29 empty bands) and 2.7 min (47 empty bands, k·p interpolation between the k-points) on 4 vCPUs (AMD EPYC).", "Together these used 15 vCPU-minutes."]}}